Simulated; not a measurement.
{"formula": "ScTi2Ga4", "space_group": "I4/mmm", "property": "surface energy and work function", "of": {"face": "(1 0 1)", "termination": "2 Ga, with Ti at 0.22 Å beneath it as cut"}, "method": {"name": "r²SCAN on a slab", "program": "our DFT code", "known_error": "In our r²SCAN tests on four faces of Fe and Ni, work functions were 0.25 to 1.0 eV too low, and Fe's mean surface energy matched measurement; other magnets' are untested."}, "notes": ["Those differ slightly, which adds to the error of any difference between the runs, and can by itself fail a check.", "The slab was started in the crystal's magnetic order, and no other was tried at the face.", "The surface stress is rough: in our test on one face of a metal, it went from 0.8 to 1.9 N/m with the mesh and the thickness.", "The moments are sizes, for each element's outermost atoms, however deep those lie. Each is within a sphere whose radius is about 0.4 of its atom's shortest bond, so a change in that bond at the face changes the value by that alone.", "The slab is bare and stoichiometric. A learned potential (PET-OMat) chose its cut and starting positions, from which r²SCAN relaxed it. A reconstruction may have been missed, and no other thickness was tried.", "The remaining notes are on the crystal's structure and ground state.", "r²SCAN can give a metal moments that are too large, or that the real one lacks, and can choose the wrong order."], "values": {"surface_energy_J_per_m2": 1.46, "work_function_eV": 4.52, "tensile_surface_stress_averaged_over_directions_N_per_m": 1.5, "outer_atoms_move_out_from_slab_middle_A": {"Ga": -0.07}, "moment_within_spheres_of_topmost_atoms_μB": {"Ti": 0.85}, "their_moment_within_spheres_in_the_crystal_μB": {"Ti": 0.66}}, "structure": {"cell": {"a": 6.546, "c": 5.494}, "sites": [["Sc", "2a", 0, 0, 0], ["Ti", "4d", 0, 0.5, 0.25], ["Ga", "8h", 0.3017, 0.3017, 0]], "relaxed_in": "r²SCAN", "starting_structure": "a calculated one from the Materials Project", "slab": {"atoms": 42, "thickness_A": 12.6, "surface_cell": {"a": 6.55, "b": 8.55, "gamma": 90.0}}}, "ground_state": {"method": "r²SCAN", "program": "our DFT code", "energy_above_hull_meV_per_atom": 0, "magnetic_order": "antiferromagnetic"}, "repeats": [{"of": "a slab", "report": ["VASP repeated this slab, with its atoms where our DFT code left them. Its figures, with our DFT code's in brackets, are: surface energy 1.49 J/m² (1.46 J/m²); surface stress 1.5 N/m (1.5 N/m); work function 4.54 eV (4.52 eV).", "Its slab or crystal seems to have left the ground state's spins or orbitals, so a difference may be one between states and not between codes.", "Its runs were for 2 slabs together."]}], "notes_on_the_results": {"notes": ["The cut breaks 14.3 Ga–Ga (2.60 to 2.91 Å), 14.3 Sc–Ga (3.30 Å), 14.3 Ti–Ga (2.73 Å), 7.1 Sc–Ti (3.55 Å) and 3.6 Ti–Ti (2.75 Å) bonds per nm², for the two new faces together."]}, "run_times": {"this_property": ["The learned potential PET-OMat, first guess at the structure, which DFT may not use (14 atoms): 6 s on 4 vCPUs (Intel Xeon).", "The learned potential PET-OMat, screening and relaxations of candidate slabs, 4 runs: from 53 s (at most 96 atoms, 1 face) to 3.4 min (at most 96 atoms, 11 faces) on 16 vCPUs (AMD EPYC), summing to 6.8 min.", "Our DFT code, r²SCAN relaxation in a fixed cell (42 atoms, 30 k-points, spin-polarised, cell with vacuum, 3 steps): 5.3 min on 16 vCPUs (AMD EPYC).", "Our DFT code, r²SCAN single point, 6 runs (spin-polarised): from 67 s (14 atoms, 1,008 k-points) to 3.9 min (42 atoms, 60 k-points, cell with vacuum) on 16 vCPUs (AMD EPYC), summing to 12 min.", "Our DFT code, r²SCAN relaxation in a fixed cell, 2 runs (spin-polarised, cell with vacuum): 71 s (28 atoms, 42 k-points, 5 steps) and 1.9 min (42 atoms, 28 k-points, 4 steps) on 16 vCPUs (AMD EPYC).", "Together these used 7.2 vCPU-hours.", "These runs were for 3 cuts of its faces together."]}}